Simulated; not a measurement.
{"material": "amorphous In₅₆Zn₄₄ oxide", "nominal_atomic_percent": {"In": 24.56, "O": 56.14, "Zn": 19.3}, "how_its_cells_were_made": "The learned potential PET-MAD-S 1.6 cooled 6 melts of about 98 atoms (starting temperature 3000 to 3500 K) at 68 to 200 K/ps, with its pressure corrected to DFT's, to 45% of their starting temperature, and then to 300 K in a few ps. VASP, in r²SCAN+rVV10 without spin, then relaxed each glass's atoms and volume at 0 K. Springs kept the hot anions from pairing. So fast a quench leaves more disorder than a real glass has, and the composition may really crystallise or unmix.", "cell": "Number 1 of 6. One cell's values scatter about the glass's.", "atoms_in_the_cell": {"In": 24, "O": 55, "Zn": 19}, "structure": {"method": "A learned potential's quench, last relaxed in r²SCAN+rVV10 by our DFT code.", "cubic_cell_side_angstrom": 10.764, "positions_angstrom": {"In": [[3.78, 8.06, 9.26], [9.2, 4.51, 0.02], [6.92, 3.08, 7.86], [4.34, 0.52, 8.58], [7.29, 10.25, 8.62], [4.46, 2.07, 1.46], [7.67, 8.59, 3.41], [6.37, 6.15, 8.78], [4.56, 2.57, 5.37], [1.16, 7.55, 6.8], [1.09, 9.68, 9.23], [1.89, 1.64, 3.84], [9.94, 1.65, 9.62], [2.64, 7.34, 3.94], [7.42, 0.61, 5.55], [10.28, 0.16, 6.66], [6.87, 5.36, 5.22], [5.65, 9.88, 0.85], [8.86, 7.93, 6.39], [5.39, 8.45, 6.14], [1.22, 4.31, 1.75], [10.67, 9.33, 3.7], [0.95, 7.26, 0.67], [1.71, 2.54, 7.07]], "O": [[0.49, 0.23, 0.02], [3.44, 1.6, 10.21], [2.94, 9.78, 7.88], [6.58, 10.34, 3.91], [0.64, 1.11, 8.28], [7.79, 8.11, 8.26], [8.1, 3.16, 1.24], [8.48, 0.83, 7.42], [8.33, 4.52, 4.09], [6.19, 5.61, 2.79], [1.38, 8.17, 2.48], [10.24, 6.44, 6.31], [10.16, 5.62, 9.15], [2.38, 2.55, 1.98], [4.8, 7.09, 7.59], [9.44, 7.56, 3.78], [6.64, 8.33, 1.65], [0.23, 3.13, 0.06], [10.32, 8.42, 10.45], [2.98, 5.67, 2.65], [0.25, 4.21, 3.61], [6.56, 2.5, 5.92], [7.06, 7.5, 5.29], [2.03, 5.53, 0.17], [5.3, 4.38, 8.31], [1.92, 7.23, 8.67], [8.79, 1.54, 4.22], [5.22, 2.94, 3.27], [3.65, 0.68, 4.73], [7.66, 5.15, 7.21], [2.37, 6.17, 5.71], [6.21, 1.47, 9.06], [4.74, 3.84, 0.4], [1.03, 0.1, 2.84], [1.49, 8.83, 5.17], [2.42, 8.86, 10.73], [2.52, 3.23, 5.08], [5.33, 9.62, 9.6], [10.66, 3.58, 6.38], [3.76, 1.98, 7.27], [9.01, 10.01, 2.43], [8.53, 3.15, 9.23], [10.32, 5.73, 1.41], [8.46, 0.22, 10.23], [7.72, 6.07, 10.42], [10.62, 9.08, 7.63], [6.4, 0.99, 1.36], [4.89, 4.83, 5.38], [4.3, 8.47, 4.42], [9.1, 9.72, 5.34], [4.97, 6.77, 10.45], [1.12, 0.91, 5.68], [3.98, 10.63, 1.86], [2.5, 4.24, 8.14], [5.99, 10.26, 6.89]], "Zn": [[4.68, 10.25, 3.66], [9.67, 5.74, 3.29], [3.83, 5.3, 6.99], [7.24, 2.0, 10.67], [9.62, 3.15, 4.7], [2.16, 9.93, 1.59], [7.02, 3.81, 2.66], [2.59, 10.32, 5.96], [7.92, 0.91, 2.64], [9.63, 4.88, 7.4], [9.1, 7.29, 9.53], [1.68, 1.74, 0.27], [3.9, 5.52, 0.75], [9.64, 9.96, 0.67], [4.48, 4.8, 3.42], [6.45, 6.49, 1.11], [3.96, 3.43, 9.38], [1.31, 5.35, 9.11], [1.21, 4.72, 5.21]]}}, "density": {"method": "The volume that VASP's r²SCAN+rVV10 gave after the learned potential's quench.", "known_error": "It was 4% from the measured density (root mean square) in 45 oxide glasses and dense films.", "g_per_cm3": 6.49}, "thermal_conductivity": {"method": "Calculated by the harmonic theory of Allen and Feldman, in r²SCAN+rVV10 without spin, by our plane-wave PAW DFT code. That relaxed the cell's atoms again at its volume, to 0.003 eV/Å, and found its force constants by perturbation theory, at 500 eV and Γ. They were interpolated to 4×4×4 wavevectors, with the long-ranged forces of the Born charges. A mode's diffusivity sums its couplings to the others by the heat flux, and we gave that sum's delta function a Gaussian's standard deviation of 0.98 meV, which is four spacings of the lower half of the modes. The modes have Bose–Einstein statistics, and the structure is frozen at every temperature. Anharmonicity, the long free paths of sound waves, any electrons' heat and a film's interfaces are left out.", "known_error": "It usually reads low, and it failed its check on films. For about 55 bulk oxide glasses at room temperature, it gave a median 0.8 of the measured value, and 0.65 to 1.1 for eight in ten. About a quarter of those were measured as diffusivities, which we multiplied by our own heat capacities. For 19 oxide and nitride films the median was 0.8 too, but that range was 0.5 to 1.6, and it predicted the changes between one laboratory's films no better than assuming none. In–Zn and In–Ga–Zn oxides read 0.45 to 0.75, and no oxide of Hf or Zr could be checked. Other temperatures are nearly unchecked, and the cold values can be much lower still, as Si₃N₄'s was at 100 K.", "at_300_k_w_per_m_k": 0.776, "along_x_y_and_z_at_300_k_w_per_m_k": [0.762, 0.768, 0.797], "by_temperature_w_per_m_k": {"100 K": 0.458, "150 K": 0.589, "200 K": 0.676, "250 K": 0.736, "300 K": 0.776, "400 K": 0.824, "500 K": 0.849, "600 K": 0.864}}, "dielectric_response": {"method": "Perturbation theory in r²SCAN+rVV10 by our DFT code, on a shifted 2×2×2 mesh, with the ions' part from the harmonic modes at Γ. One soft mode can dominate that part in a cell.", "known_error": "These weren't themselves checked against measurements. In 356 oxide cells both constants were a median 2% above those of a method in VASP, whose static constant erred by about 25% against measured oxides. That one was 1.6 to 1.8 times too high for five of nine films with much La or Zr, and only 0.4 to 0.6 of the four highest measured constants, those of Nb₂O₅, SrTa₂O₆, LaLuO₃ and a bismuth borate.", "electronic_dielectric_constant": 4.53, "static_dielectric_constant": 15.1, "mean_born_charges_e": {"In": 3.22, "O": -2.14, "Zn": 2.14}}, "notes_on_the_results": {"remarks": ["1 of the 6 melts showed Bragg peaks at first, and ended amorphous only when cooled again, faster."]}, "run_times": ["r²SCAN+rVV10 relaxation, perturbation theory with a field and Allen–Feldman sums in our DFT code (98 atoms): 666 s on 16 vCPUs (AMD EPYC)."]}